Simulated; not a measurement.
{"formula": "C12H8CuN2O4", "space_group": "C2/c", "property": "electric field gradients and quadrupole couplings", "method": {"name": "r²SCAN+rVV10", "program": "dft", "known_error": "In our tests on 74 crystals, none a known magnet or with a U, 83 quadrupole couplings lay typically 10% from the measured ones, but small ones can be far off, and in four salts with nearly degenerate d orbitals Fe's Mössbauer splittings were mostly 1.6 to 3 times too large."}, "notes": ["The gradients are for atoms at rest. Vzz is the tensor's principal value of largest size. A coupling is the size of eQVzz/h, for the isotope's tabulated quadrupole moment Q (Stone, IAEA, INDC(NDS)-0833, 2021). A site's number counts its element's sites in the structure's order.", "The gradients are those of the magnetic state, whose order, uneven filling of the orbitals or slight distortion can give a site a gradient or an asymmetry that the structure's symmetry forbids. Where it makes a site's atoms differ, the largest is given. An NQR line leaves out the hyperfine field of that order, which would split it.", "Our tests had no ²H, and no ¹⁴N in a molecule. Where water or a CH₃, NH₃ or NH₄ group turns, a measured coupling is an average, and can be far smaller.", "The remaining notes are on the crystal's structure and ground state.", "r²SCAN binds monovalent Cu in oxides too weakly against divalent Cu and the metal, by about 0.1 eV for each Cu atom in our test against measurement. So it makes Cu₂O unstable against CuO and Cu, though the real one is stable.", "Without a U, the gap in r²SCAN+rVV10 of a compound with moments on an open d shell can be several times too narrow.", "r²SCAN+rVV10 can choose the wrong magnetic order, or give one to a crystal that really has none."], "caution": "Some of these results are doubtful; see the notes after them.", "structure": {"cell": {"a": 7.452, "b": 13.598, "c": 10.144, "beta": 91.86}, "sites": [["N", "4e", 0, 0.0745, 0.25], ["N", "4e", 0, 0.7943, 0.25], ["H", "4e", 0, 0.3529, 0.25], ["H", "4e", 0, 0.5113, 0.25], ["H", "8f", 0.1279, 0.211, 0.9323], ["H", "8f", 0.1318, 0.3956, 0.9419], ["H", "8f", 0.156, 0.2631, 0.4307], ["Cu", "4e", 0, 0.936, 0.25], ["C", "4e", 0, 0.2732, 0.25], ["C", "4e", 0, 0.5909, 0.25], ["C", "8f", 0.0712, 0.2557, 0.853], ["C", "8f", 0.0727, 0.3575, 0.8573], ["C", "8f", 0.0846, 0.1206, 0.3494], ["C", "8f", 0.087, 0.2225, 0.3527], ["C", "8f", 0.1701, 0.0495, 0.4474], ["O", "8f", 0.1586, 0.0413, 0.9114], ["O", "8f", 0.2412, 0.0793, 0.5513]], "relaxed_in": "r²SCAN+rVV10", "starting_structure": "a measured one from the Crystallography Open Database"}, "values": {"sites": {"N1": {"Vzz_1e21_V_per_m2": -5.95, "asymmetry": 0.21, "isotope": "14N", "quadrupole_coupling_size_MHz": 2.94, "highest_NQR_line_MHz": 2.36}, "N2": {"Vzz_1e21_V_per_m2": -5.46, "asymmetry": 0.12, "isotope": "14N", "quadrupole_coupling_size_MHz": 2.7, "highest_NQR_line_MHz": 2.1}, "H1": {"Vzz_1e21_V_per_m2": 2.89, "asymmetry": 0.03, "isotope": "2H", "quadrupole_coupling_size_MHz": 0.199, "highest_NQR_line_MHz": 0.151}, "H2": {"Vzz_1e21_V_per_m2": 2.9, "asymmetry": 0.02, "isotope": "2H", "quadrupole_coupling_size_MHz": 0.201, "highest_NQR_line_MHz": 0.152}, "H3": {"Vzz_1e21_V_per_m2": 2.79, "asymmetry": 0.07, "isotope": "2H", "quadrupole_coupling_size_MHz": 0.193, "highest_NQR_line_MHz": 0.148}, "H4": {"Vzz_1e21_V_per_m2": 2.72, "asymmetry": 0.06, "isotope": "2H", "quadrupole_coupling_size_MHz": 0.188, "highest_NQR_line_MHz": 0.144}, "H5": {"Vzz_1e21_V_per_m2": 2.84, "asymmetry": 0.03, "isotope": "2H", "quadrupole_coupling_size_MHz": 0.196, "highest_NQR_line_MHz": 0.149}, "Cu": {"Vzz_1e21_V_per_m2": 6.26, "asymmetry": 0.7, "Vzz_axis": "towards a neighbouring O", "isotope": "63Cu", "quadrupole_coupling_size_MHz": 33.3, "highest_NQR_line_MHz": 18.0}, "C1": {"Vzz_1e21_V_per_m2": 3.97, "asymmetry": 0.04}, "C2": {"Vzz_1e21_V_per_m2": 4.08, "asymmetry": 0.03}, "C3": {"Vzz_1e21_V_per_m2": 2.93, "asymmetry": 0.98}, "C4": {"Vzz_1e21_V_per_m2": 3.39, "asymmetry": 0.17}, "C5": {"Vzz_1e21_V_per_m2": 2.58, "asymmetry": 0.9}, "C6": {"Vzz_1e21_V_per_m2": 3.56, "asymmetry": 0.21}, "C7": {"Vzz_1e21_V_per_m2": 3.33, "asymmetry": 0.4}, "O1": {"Vzz_1e21_V_per_m2": 10.4, "asymmetry": 0.75, "isotope": "17O", "quadrupole_coupling_size_MHz": 6.46, "highest_NQR_line_MHz": 1.78}, "O2": {"Vzz_1e21_V_per_m2": -14.0, "asymmetry": 0.22, "isotope": "17O", "quadrupole_coupling_size_MHz": 8.64, "highest_NQR_line_MHz": 2.57}}}, "ground_state": {"method": "r²SCAN+rVV10", "program": "dft", "energy_above_hull_meV_per_atom": 231, "magnetic_order": "antiferromagnetic"}, "notes_on_the_results": {"notes": ["By Löwdin's projections, Cu's d orbitals hold 9.31 electrons, and dxy + dx²−y² − (dxz + dyz)/2 − dz² is +0.21, with z along the axis of Vzz. These counts move charge from anions to cations, so they compare only between sites with like neighbours, and to about 0.03 electron. A positive imbalance makes Vzz more positive, but uneven p orbitals, which aren't counted, often outweigh it.", "Where the asymmetry is near 1, Vzz's sign and axis say little."]}, "run_times": {"this_property": ["r²SCAN+rVV10 single point with electric field gradients (54 atoms, 81 k-points, spin-polarised): 1.9 min on 16 vCPUs (Intel Xeon).", "r²SCAN+rVV10 single point (54 atoms, 81 k-points, spin-polarised): 2.3 min on 16 vCPUs (AMD EPYC).", "Together these used 67 vCPU-minutes."]}}